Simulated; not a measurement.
{"formula": "NbVO5", "space_group": "Pnma", "property": "relaxed structure and formation energy", "method": {"name": "r²SCAN", "program": "dft", "known_error": "On oxides and halides in our tests, it missed measured formation enthalpies by 0.07 eV per atom and volumes by 1% on average. Its competing phases and elements may have used one too. Put on one zero, their energies agreed within 0.13 meV per atom in nine of ten, but about one magnetic run in fifty ended in another state."}, "notes": ["A learned potential took the relaxation's first steps, and DFT finished it. No distortion of lower symmetry was looked for, except any that an order of spins or orbitals brings, so the crystal may be unstable against one.", "The hull is built from a list of measured and predicted phases of these elements, in the same method. Most of those were relaxed by a learned potential and then loosely by DFT, which in a few left the potential's cell as it was.", "In our tests the cohesive energies of 22 transition metals missed by 0.4 eV per atom on average, and a compound carries its elements' errors in proportion.", "A label such as O1 counts that element's sites, in the structure's order.", "The formation energy is relative to bcc Nb, bcc V and O₂ molecules.", "The relaxed crystal is itself among the listed phases, one from the Materials Project.", "In our tests on thirteen oxides of pentavalent V, the gap in r²SCAN was from 13% narrower than the measured one to 30% wider, and more often wider."], "structure": {"cell": {"a": 11.901, "b": 5.557, "c": 6.983}, "sites": [["Nb", "4c", 0.0588, 0.25, 0.1564], ["V", "4c", 0.346, 0.25, 0.9704], ["O", "4a", 0, 0, 0], ["O", "4c", 0.2045, 0.25, 0.0285], ["O", "4c", 0.4235, 0.25, 0.1773], ["O", "8d", 0.1237, 0.5012, 0.3425]], "relaxed_in": "r²SCAN", "before_relaxation": {"source": "a calculated one from the Materials Cloud three-dimensional crystals database, as copied in the data set Massive Atomic Diversity", "space_group": "Pnma", "cell": {"a": 11.902, "b": 5.553, "c": 6.983}, "sites": [["Nb", "4c", 0.0592, 0.25, 0.1569], ["V", "4c", 0.3462, 0.25, 0.9702], ["O", "4a", 0, 0, 0], ["O", "4c", 0.2051, 0.25, 0.03], ["O", "4c", 0.4246, 0.25, 0.176], ["O", "8d", 0.1242, 0.5009, 0.3417]]}}, "values": {"formation_energy_eV_per_atom": -2.718, "energy_above_hull_meV_per_atom": 0, "cohesive_energy_eV_per_atom": 6.33, "band_gap_eV": 2.34, "gap_is_direct": false, "least_direct_gap_eV": 2.38, "density_g_per_cm3": 3.22, "volume_Å3_per_atom": 16.5, "magnetic_order": "none", "dimensions_of_bonding": 3, "is_polar": false, "nearest_neighbours_Å": {"V–O": 1.69, "Nb–O": 1.9}, "neighbours": {"Nb": "6 O at 1.90 to 2.06 Å [NbO₆ octahedron, angles 85 to 94°]", "V": "4 O (2 at 1.69, 1 at 1.71 and 1 at 1.73 Å) [VO₄ tetrahedron]", "O1": "2 Nb at 1.90 Å (180° apart)", "O2": "1 V at 1.73 Å and 1 Nb at 1.95 Å (V–O–Nb 166°)", "O3": "1 V at 1.71 Å and 1 Nb at 1.99 Å (V–O–Nb 158°)", "O4": "1 V at 1.69 Å and 1 Nb at 2.06 Å (V–O–Nb 166°)"}, "shortest_distances_of_other_pairs_Å": {"Nb–V": 3.63, "Nb–Nb": 3.8}, "lowest_mixture_of_other_formulas": [{"formula": "Nb2O5", "space_group": "C2/c", "share_of_atoms": 0.5, "formation_energy_eV_per_atom": -2.889, "structure_is_from": "the Materials Project"}, {"formula": "V2O5", "space_group": "P4/n", "share_of_atoms": 0.5, "formation_energy_eV_per_atom": -2.478, "structure_is_from": "our own calculations"}], "energy_above_that_mixture_meV_per_atom": -35}, "notes_on_the_results": {"notes": ["Through its 6 O, Nb shares corners with 2 Nb (Nb–O–Nb 180°) and 4 V. Through its 4 O, V shares corners with 4 Nb.", "The V₂O₅ in the mixture lies 12 meV per atom below a measured form, which is in space group Pmmn (COD 2020756).", "Another structure of this formula, one from the Materials Project in space group P2_1/c, is level with the crystal, and has nearly the same volume.", "No moments survive from a start with parallel spins.", "The band gap is indirect, from the zone-boundary point k = (0.5, 0, 0.5) to Γ. The least direct gap lies at Γ. Here k is in the reciprocal axes of the conventional cell."]}, "run_times": {"relaxation_and_ground_state": ["The learned potential PET-OMat, first guess at the structure, which DFT may not use (28 atoms): 16 s on 4 vCPUs (Intel Xeon).", "r²SCAN single point, 2 runs (28 atoms): 26 s (80 k-points) and 32 s (24 k-points, spin-polarised) on 4 vCPUs.", "r²SCAN relaxation (28 atoms, 24 k-points, 7 steps): 17 s on 4 vCPUs (Intel Xeon 6975P-C).", "r²SCAN single point with band energies (28 atoms, 24 k-points, bands at 60 k-points): 3 s on one H100 GPU.", "r²SCAN single point with band energies (28 atoms, 24 k-points, bands at 22 k-points): 25 s on 4 vCPUs (Intel Xeon 6975P-C).", "Together these used 7.7 vCPU-minutes and 3 s of an H100."]}}